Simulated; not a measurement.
{"formula": "Zr3AuO", "space_group": "Cmcm", "property": "relaxed structure and formation energy", "method": {"name": "r²SCAN", "program": "our DFT code", "known_error": "On compounds other than oxides and halides in our tests, it missed measured formation enthalpies by 0.06 eV per atom and volumes by 1.6% on average. Its competing phases and elements may have used one too. Put on one zero, their energies agreed within 0.13 meV per atom in nine of ten, but about one magnetic run in fifty ended in another state."}, "notes": ["A learned potential took the relaxation's first steps, and DFT finished it. No distortion of lower symmetry was looked for, except any that an order of spins or orbitals brings, so the crystal may be unstable against one.", "The values with spin–orbit coupling rest on a further run, with no atom moved. All the others leave it out. In our tests on six compounds, our DFT code and VASP differed by 0.01 eV per atom on average in the coupling's effect on the formation energy.", "The hull is built from a list of measured and predicted phases of these elements, in the same method. Most of those were relaxed by a learned potential and then loosely by DFT, which in a few left the potential's cell as it was.", "In our tests the cohesive energies of 22 transition metals missed by 0.4 eV per atom on average, and a compound carries its elements' errors in proportion.", "The states at the Fermi level are averaged over about 0.1 eV.", "A label such as Zr1 counts that element's sites, in the structure's order.", "The formation energy is relative to ω-Zr (lower in r²SCAN than its usual form), fcc Au and O₂ molecules.", "Our list of phases has no other structure of this formula, so none was compared."], "structure": {"cell": {"a": 3.422, "b": 11.325, "c": 9.029}, "sites": [["Zr", "4c", 0, 0.0491, 0.25], ["Zr", "8f", 0, 0.3729, 0.0469], ["Au", "4c", 0, 0.754, 0.25], ["O", "4a", 0, 0, 0]], "relaxed_in": "r²SCAN", "before_relaxation": {"source": "a calculated one, made by putting other elements into a structure from the Materials Project or the Crystallography Open Database and relaxing it with the learned potential PET-OMat", "space_group": "Cmcm", "cell": {"a": 3.416, "b": 11.47, "c": 9.022}, "sites": [["Zr", "4c", 0, 0.0465, 0.25], ["Zr", "8f", 0, 0.3714, 0.046], ["Au", "4c", 0, 0.7522, 0.25], ["O", "4a", 0, 0, 0]]}}, "values": {"formation_energy_eV_per_atom": -1.453, "energy_above_hull_meV_per_atom": 0, "cohesive_energy_eV_per_atom": 6.12, "band_gap_eV": 0.0, "states_at_fermi_level_per_eV_per_atom": 0.65, "unenhanced_sommerfeld_coefficient_mJ_per_K2_per_mol_of_atoms": 1.52, "density_g_per_cm3": 9.24, "volume_Å3_per_atom": 17.5, "magnetic_order": "none", "formation_energy_with_spin_orbit_eV_per_atom": -1.475, "band_gap_with_spin_orbit_eV": 0.0, "states_at_fermi_level_with_spin_orbit_per_eV_per_atom": 0.63, "dimensions_of_bonding": 3, "is_polar": false, "nearest_neighbours_Å": {"Zr–O": 2.28, "Zr–Au": 2.85}, "neighbours": {"Zr1": "2 O at 2.32 Å (152° apart), 3 Au (2 at 2.88 and 1 at 3.34 Å) and 10 Zr (4 at 3.21, 4 at 3.30 and 2 at 3.42 Å)", "Zr2": "2 O at 2.28 Å (97° apart), 3 Au (2 at 2.85 and 1 at 3.04 Å) and 10 Zr at 3.00 to 3.67 Å", "Au": "9 Zr at 2.85 to 3.34 Å", "O": "6 Zr (4 at 2.28 and 2 at 2.32 Å) [OZr₆ octahedron, angles 83 to 97°]"}, "shortest_distances_of_other_pairs_Å": {"Au–Au": 3.42}, "lowest_mixture_of_other_formulas": [{"formula": "Zr4Au2O", "space_group": "Fd-3m", "share_of_atoms": 0.7, "formation_energy_eV_per_atom": -1.208, "structure_is_by_analogy": true}, {"formula": "Zr2O", "space_group": "P-31m", "share_of_atoms": 0.3, "formation_energy_eV_per_atom": -1.985, "structure_is_from": "OQMD"}], "energy_above_that_mixture_meV_per_atom": -11}, "notes_on_the_results": {"notes": ["The relaxed crystal is itself among the listed phases, one from Alexandria.", "No lower state came from starting with parallel or opposed spins."]}, "run_times": {"relaxation_and_ground_state": ["Our DFT code, r²SCAN single point, 9 runs (10 atoms): from 12 s (192 k-points, light settings) to 37 s (192 k-points, spin-polarised, light settings) on 4 vCPUs (AMD EPYC), summing to 3.7 min.", "Our DFT code, r²SCAN single point, 3 runs (spin-polarised, light settings): from 15 s (10 atoms, 192 k-points) to 36 s (20 atoms, 96 k-points) on 16 vCPUs (AMD EPYC), summing to 68 s.", "Our DFT code, r²SCAN relaxation (10 atoms, 288 k-points, 6 steps): 26 s on 16 vCPUs (Intel Xeon).", "Our DFT code, r²SCAN single point with band energies (10 atoms, 288 k-points, bands at 242 k-points): 11 s on 16 vCPUs (AMD EPYC).", "Our DFT code, r²SCAN single point with density of states (10 atoms, 108 k-points, 864-point k-mesh for the density of states): 11 s on 16 vCPUs (AMD EPYC).", "Our DFT code, r²SCAN+SOC single point with density of states (10 atoms, 108 k-points, 864-point k-mesh for the density of states): 34 s on 16 vCPUs (AMD EPYC).", "Together these used 55 vCPU-minutes."]}}